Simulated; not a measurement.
{"formula": "La2Ni3CuSb4", "space_group": "P-4m2", "property": "electric field gradients and quadrupole couplings", "method": {"name": "r²SCAN", "program": "our DFT code", "known_error": "In our tests on 74 crystals, 83 quadrupole couplings of various elements lay typically 10% from the measured ones, and within 25% four times in five, though small ones can be far off."}, "notes": ["The gradients are for atoms at rest. Vzz is the tensor's principal value of largest size. A coupling is the size of eQVzz/h, for the isotope's tabulated quadrupole moment Q (Stone, IAEA, INDC(NDS)-0833, 2021). A site's number counts its element's sites in the structure's order.", "Spin–orbit coupling is left out, which can move the gradients at and beside Sb. In our tests it moved some heavy elements' by next to nothing, and Bi's in Bi₂Se₃ by over half."], "caution": "Some of these results are doubtful; see the notes after them.", "values": {"sites": {"La": {"Vzz_1e21_V_per_m2": 1.79, "asymmetry": 0.96, "isotope": "139La", "quadrupole_coupling_size_MHz": 8.92, "highest_NQR_line_MHz": 1.72}, "Ni1": {"Vzz_1e21_V_per_m2": -0.54, "asymmetry": 0.0, "isotope": "61Ni", "quadrupole_coupling_size_MHz": 2.12, "highest_NQR_line_MHz": 1.06}, "Ni2": {"Vzz_1e21_V_per_m2": -0.87, "asymmetry": 0.83, "isotope": "61Ni", "quadrupole_coupling_size_MHz": 3.43, "highest_NQR_line_MHz": 1.9}, "Cu": {"Vzz_1e21_V_per_m2": -0.81, "asymmetry": 0.0, "Vzz_axis": "along c", "isotope": "63Cu", "quadrupole_coupling_size_MHz": 4.32, "highest_NQR_line_MHz": 2.16}, "Sb1": {"Vzz_1e21_V_per_m2": -19.6, "asymmetry": 0.0, "isotope": "121Sb", "quadrupole_coupling_size_MHz": 257, "highest_NQR_line_MHz": 77.1}, "Sb2": {"Vzz_1e21_V_per_m2": -19.9, "asymmetry": 0.0, "isotope": "121Sb", "quadrupole_coupling_size_MHz": 262, "highest_NQR_line_MHz": 78.5}, "Sb3": {"Vzz_1e21_V_per_m2": -3.24, "asymmetry": 0.83, "isotope": "121Sb", "quadrupole_coupling_size_MHz": 42.5, "highest_NQR_line_MHz": 11.6}}}, "structure": {"cell": {"a": 4.523, "c": 10.036}, "sites": [["La", "2g", 0, 0.5, 0.2413], ["Ni", "1a", 0, 0, 0], ["Ni", "2g", 0, 0.5, 0.6178], ["Cu", "1b", 0.5, 0.5, 0], ["Sb", "1c", 0.5, 0.5, 0.5], ["Sb", "1d", 0, 0, 0.5], ["Sb", "2g", 0, 0.5, 0.87]], "relaxed_in": "r²SCAN", "starting_structure": "a calculated one from the Alexandria database"}, "ground_state": {"method": "r²SCAN", "program": "our DFT code", "energy_above_hull_meV_per_atom": 8, "magnetic_order": "none"}, "notes_on_the_results": {"notes": ["By Löwdin's projections, Cu's d orbitals hold 9.75 electrons, and dxy + dx²−y² − (dxz + dyz)/2 − dz² is +0.01, with z along the axis of Vzz. These counts move charge from anions to cations, so they compare only between sites with like neighbours, and to about 0.03 electron. A positive imbalance makes Vzz more positive, but uneven p orbitals, which aren't counted, often outweigh it.", "The gradient at Ni1 and Ni2 is less sure than the known error says. In our repeats of gradients over 0.3 × 10²¹ V/m² that passed our other checks, our DFT code's and VASP's sizes differed by over a quarter at 17 of 48 sites of Ni and 12 of 44 of Ir, against 4% of all others.", "At La, Ni1, Ni2, Sb1, Sb2 and Sb3, a coarser mesh of k-points may change the gradient by up to a quarter, or by 0.04 × 10²¹ V/m² where it is small.", "Where the asymmetry is near 1, Vzz's sign and axis say little."]}, "run_times": {"this_property": ["Our DFT code, r²SCAN single point with electric field gradients, 2 runs (10 atoms): 24 s (968 k-points) and 42 s (1,960 k-points) on 16 vCPUs (AMD EPYC).", "Our DFT code, r²SCAN single point (10 atoms, 432 k-points): 53 s on 4 vCPUs (AMD EPYC).", "Together these used 21 vCPU-minutes."]}}